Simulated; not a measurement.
{"formula": "YBiGeO5", "space_group": "Pbca", "property": "refractive index and optical absorption", "method": {"name": "r²SCAN with spin–orbit coupling, by independent particles, with the shift that would give HSE06's gap without the coupling, and without excitons, local fields or phonons", "program": "dft", "known_error": "In our tests it missed 15 measured gaps of compounds of Tl, Pb or Bi by 0.4 eV on average, mostly too low, and eight refractive indices were 4% too high."}, "notes": ["Each transition is smeared by 0.1 eV, which limits how well an onset is placed.", "The remaining notes are on the crystal's structure and ground state.", "With spin–orbit coupling a gap in r²SCAN is usually too narrow, so it needn't be nearer the real one than the gap without."], "caution": "The crystal's structure or ground state is in some doubt; see the notes after the results.", "structure": {"cell": {"a": 5.351, "b": 15.274, "c": 11.066}, "sites": [["Y", "8c", 0.01, 0.0531, 0.141], ["Bi", "8c", 0.0441, 0.7375, 0.1475], ["Ge", "8c", 0.0076, 0.0967, 0.5962], ["O", "8c", 0.0621, 0.1984, 0.6693], ["O", "8c", 0.1415, 0.5216, 0.81], ["O", "8c", 0.1869, 0.6251, 0.0267], ["O", "8c", 0.1982, 0.5631, 0.542], ["O", "8c", 0.2489, 0.1519, 0.2644]], "relaxed_in": "r²SCAN", "starting_structure": "a calculated one from the Materials Project"}, "values": {"refractive_index_at_long_wavelengths": 2.02, "electronic_permittivity": 4.09, "refractive_index_at_589_nm": 2.07, "refractive_index_at_589_nm_by_polarisation": {"along a": 2.09, "along b": 2.07, "along c": 2.07}, "birefringence_at_long_wavelengths": 0.018, "birefringence_at_589_nm": 0.021, "abbe_number": 28, "onset_of_direct_absorption_at_1_per_μm_eV": 4.67, "onset_above_band_gap_eV": 0.14, "onset_of_direct_absorption_at_10_per_μm_eV": 4.82, "direct_absorption_at_589_nm_per_μm": 0, "efficiency_of_an_ideal_solar_cell_0.5_μm_thick_by_direct_absorption_percent": 0.0}, "ground_state": {"method": "r²SCAN", "program": "dft", "energy_above_hull_meV_per_atom": 0, "magnetic_order": "none"}, "notes_on_the_results": {"notes": ["Every transition is moved up by 0.77 eV, which without the coupling would make the least direct gap 4.90 eV, as in HSE06. The coupling narrows r²SCAN's least direct gap by 0.32 eV, to 3.80 eV, which the shift makes 4.58 eV. It narrows r²SCAN's band gap by 0.32 eV, and the same change turns the 4.85 eV in HSE06 into 4.53 eV.", "The polarisations' onsets lie close together: their spread, from where one reaches 1 per μm to where all do, is 0.04 eV.", "Up to 12 eV, the mean ε₂, smoothed by 0.1 eV, has peaks of 3.3 at 5.6 eV and 4.9 at 8.3 eV.", "Without the coupling, by the same functional and shift, absorption would reach 1 per μm at 5.01 eV, which is 0.16 eV above its band gap of 4.85 eV; the index at 589 nm would be 2.05; the Abbe number would be 31.4; a film's efficiency would be 0.0%.", "The remaining notes are on the crystal's structure and ground state.", "The ground state's band edges weren't searched for again with spin–orbit coupling, so its gap with that may be too wide.", "Without spin–orbit coupling, a wide gap in r²SCAN of an oxide of Bi is typically within about 10% of the measured edge of absorption."]}, "run_times": {"this_property": ["r²SCAN single point (64 atoms, 12 k-points): 15 s on 16 vCPUs (Intel Xeon).", "HSE06 single point with band energies (64 atoms, 6 k-points, bands at 9 k-points): 2.2 min on 32 vCPUs (Intel Xeon).", "r²SCAN+SOC single point with band energies (64 atoms, 12 k-points, with a search for the band edges over many further k-points): 2.6 min on 16 vCPUs (Intel Xeon).", "r²SCAN+SOC single point with independent-particle optics (64 atoms, 30 k-points, 240-point k-mesh for the optics, 1,024 bands): 69 min on 16 vCPUs (Intel Xeon).", "r²SCAN single point with independent-particle optics, 2 runs (64 atoms, 512 bands): 2.2 min (24 k-points, 12-point k-mesh for the optics, k·p interpolation between the k-points) and 4.7 min (30 k-points, 240-point k-mesh for the optics) on 16 vCPUs.", "Together these used 22 vCPU-hours."]}}